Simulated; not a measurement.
{"formula": "U2Ni21B6", "space_group": "Fm-3m", "property": "electric field gradients and quadrupole couplings", "method": {"name": "r²SCAN", "program": "our DFT code", "known_error": "In our tests on 74 crystals, none a known magnet or with a U, 83 quadrupole couplings lay typically 10% from the measured ones, but small ones can be far off, and in four salts with nearly degenerate d orbitals Fe's Mössbauer splittings were mostly 1.6 to 3 times too large."}, "notes": ["The gradients are for atoms at rest. Vzz is the tensor's principal value of largest size. A coupling is the size of eQVzz/h, for the isotope's tabulated quadrupole moment Q (Stone, IAEA, INDC(NDS)-0833, 2021). A site's number counts its element's sites in the structure's order.", "Spin–orbit coupling is left out, which can move the gradients at and beside U. In our tests it moved some heavy elements' by next to nothing, and Bi's in Bi₂Se₃ by over half.", "The gradients are those of the magnetic state, whose order, uneven filling of the orbitals or slight distortion can give a site a gradient or an asymmetry that the structure's symmetry forbids. Where it makes a site's atoms differ, the largest is given. An NQR line leaves out the hyperfine field of that order, which would split it.", "The remaining notes are on the crystal's structure and ground state.", "A partly filled 5f shell has several states in r²SCAN, and a calculation can end in one that is up to 0.1 eV per atom above the lowest, with another gap and another ranking of the magnetic orders. In our tests, r²SCAN's volumes for metals with moments on uranium ran from 4% too small to 7% too large.", "DFT can miss strong correlation in the 5f bands of uranium, so the real states at the Fermi level may be quite different."], "caution": "Some of these results are doubtful; see the notes after them.", "values": {"sites": {"U": {"Vzz_1e21_V_per_m2": 0.0}, "Ni1": {"Vzz_1e21_V_per_m2": 0.0}, "Ni2": {"Vzz_1e21_V_per_m2": 9.5, "asymmetry": 0.0, "isotope": "61Ni", "quadrupole_coupling_size_MHz": 37.2, "highest_NQR_line_MHz": 18.6}, "Ni3": {"Vzz_1e21_V_per_m2": 2.21, "asymmetry": 0.82, "isotope": "61Ni", "quadrupole_coupling_size_MHz": 8.64, "highest_NQR_line_MHz": 4.77}, "B": {"Vzz_1e21_V_per_m2": 0.29, "asymmetry": 0.0, "Vzz_axis": "along ⟨100⟩", "isotope": "11B", "quadrupole_coupling_size_MHz": 0.285, "highest_NQR_line_MHz": 0.143}}}, "structure": {"cell": {"a": 10.548}, "sites": [["U", "8c", 0.25, 0.25, 0.25], ["Ni", "4a", 0, 0, 0], ["Ni", "32f", 0.3852, 0.3852, 0.3852], ["Ni", "48h", 0, 0.1702, 0.1702], ["B", "24e", 0.2655, 0, 0]], "relaxed_in": "r²SCAN", "starting_structure": "a measured one from the Crystallography Open Database"}, "ground_state": {"method": "r²SCAN", "program": "our DFT code", "energy_above_hull_meV_per_atom": 0, "magnetic_order": "ferromagnetic", "kind_of_order_is_decided_in_this_method": false}, "notes_on_the_results": {"notes": ["Among the atoms of B, Vzz lies along 3 different directions.", "By Löwdin's projections, B's p orbital along the axis of Vzz holds 0.97 electrons, and the two across it 0.98 each on average. These counts move charge from anions to cations, so they compare only between sites with like neighbours, and to about 0.03 electron. In our tests an imbalance of under 0.2 electron followed the gradient poorly.", "The gradient at Ni2 and Ni3 is less sure than the known error says. In our repeats of gradients over 0.3 × 10²¹ V/m² that passed our other checks, our DFT code's and VASP's sizes differed by over a quarter at 17 of 48 sites of Ni and 12 of 44 of Ir, against 4% of all others.", "At Ni2 and Ni3, a coarser mesh of k-points may change the gradient by up to a quarter, or by 0.04 × 10²¹ V/m² where it is small.", "Where the asymmetry is near 1, Vzz's sign and axis say little.", "The remaining notes are on the crystal's structure and ground state.", "The ground state's moments on uranium are the spins alone, without the orbital moments that spin–orbit coupling brings. The real moments on uranium, and their order, may be quite different, and in many such metals they vanish.", "The magnetic order is undecided, since the lowest states are too close to rank with confidence. DFT often gives a metal weak moments that the real one lacks, so this one's may not be real.", "The moments vanish in a run with spin–orbit coupling, so the magnetic order that is given may exist only without it."]}, "run_times": {"this_property": ["Our DFT code, r²SCAN single point with electric field gradients, 2 runs (29 atoms, spin-polarised): 88 s (6×6×6 k-mesh) and 1.9 min (7×7×7 k-mesh) on 16 vCPUs (Intel Xeon).", "Our DFT code, r²SCAN single point (29 atoms, 8×8×8 k-mesh, spin-polarised): 1.9 min on 16 vCPUs (Intel Xeon).", "Together these used 83 vCPU-minutes."]}}